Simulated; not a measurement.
{"formula": "NiPd5", "space_group": "P4/mmm", "property": "plasma frequency and Fermi velocity", "method": {"name": "r²SCAN", "program": "The DFT code and BoltzTraP2 26.3.1", "known_error": "In our tests on 28 metals, its plasma frequencies missed the measured ones by 13% in the median and were mostly too high, most of all in the magnets Fe and FeSn, at 1.7 and 2.6 times the measured."}, "notes": ["BoltzTraP2 interpolated the bands from 570 irreducible k-points. The sums over the Fermi surface are at 300 K, without spin–orbit coupling. The plasma frequency is Drude's, unscreened. All electrons are taken to have one mean free path λ, which isn't calculated. Correlations that make electrons heavier are left out.", "These are the figures of the magnetic order that is given, and can change much with that order.", "The remaining notes are on the crystal's structure and ground state.", "r²SCAN can give a metal moments that are too large, or that the real one lacks, and can choose the wrong order."], "values": {"plasma_frequency_eV": 6.0, "rms_fermi_velocity_1e5_m_per_s": 4.19, "resistivity_times_mean_free_path_1e-16_ohm_m2": 7.35, "lowest_plasma_frequency_eV": 5.43, "highest_plasma_frequency_eV": 6.27, "resistivity_times_mean_free_path_along_best_axis_1e-16_ohm_m2": 6.64, "resistivity_times_mean_free_path_along_worst_axis_1e-16_ohm_m2": 9.35, "spin_polarisation_of_current_percent": 21}, "structure": {"cell": {"a": 2.748, "c": 11.352}, "sites": [["Ni", "1a", 0, 0, 0], ["Pd", "1d", 0.5, 0.5, 0.5], ["Pd", "2g", 0, 0, 0.3253], ["Pd", "2h", 0.5, 0.5, 0.1484]], "relaxed_in": "r²SCAN", "starting_structure": "a calculated one from the Alexandria database"}, "ground_state": {"method": "r²SCAN", "program": "dft", "energy_above_hull_meV_per_atom": 2, "magnetic_order": "ferromagnetic"}, "notes_on_the_results": {"notes": ["The plasma frequency is 6.27 eV in the ab plane and 5.43 along c, with a root mean square of 6.00.", "The resistivity times λ is 6.64 × 10⁻¹⁶ Ω m² in the ab plane and 9.35 along c, with a harmonic mean of 7.35.", "The mean plasma frequency is 4.67 eV for the majority spin and 3.77 eV for the minority spin, which add in squares. In these sums the two spins have 0.17 and 0.95 states per eV and atom, with root-mean-square velocities of 8.30 and 2.86 × 10⁵ m/s. With one relaxation time, the current's spin polarisation is 21%, in favour of the majority spin."]}, "run_times": {"this_property": ["r²SCAN single point with band energies, 5 runs (6 atoms, 1,296 k-points, spin-polarised): from 16 s (bands at 225 k-points) to 25 s (bands at 570 k-points) on 16 vCPUs (AMD EPYC), summing to 1.7 min.", "BoltzTraP2, band interpolation and Boltzmann transport, 3 runs (6 atoms, 28 bands): from 44 s (98 irreducible k-points) to 56 s (570 irreducible k-points) on 4 vCPUs (Intel Xeon), summing to 2.4 min.", "Together these used 36 vCPU-minutes."]}}